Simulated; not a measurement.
{"formula": "La5PtAg4", "space_group": "P4/mmm", "property": "orbital make-up of the electronic states", "method": {"name": "r²SCAN, with Löwdin's projections of the states", "program": "our DFT code", "known_error": "In our tests on 61 crystals, our DFT code and VASP agreed within 0.05 eV on a centre and 1 point on a share nine times in ten, but another choice of orbitals often changes a share by 10 to 60% of itself, and typically moves a centre by 0.1 eV, or by 0.3 for an early metal's d and 0.7 for a metal's p."}, "notes": ["Our DFT code projects the states on free atoms' orbitals, made orthogonal by Löwdin's method, and our own script averages over energy, so counts and shares are approximate.", "A shell's centre is the mean energy of the middle 80% of its filled states, over all its element's atoms, and its marks are the means around their 10% and 90% points. Its count includes its share of the bonds, so a formally empty shell has one too.", "Energies are from the Fermi level, and states are counted down to −12 eV, or −17 for La 5d. A shell may have gaps between its marks, so its centre is a mean and needn't be a level. Weight in a distant band can pull a mark far out, and the centre too.", "Densities of states are of both spins, and are converged to about 5%, except beside narrow peaks and in dips. Those at the Fermi level are averaged over about 0.1 eV, so beside a steep edge they take in its tail.", "The rest of the states lies in shells that aren't named, such as most elements' outer s, or in no orbital, as between the atoms. Most metals' empty p shells aren't projected on, so their neighbours' counts and shares take in part of that weight.", "The d shell of La is wide enough to take in part of the neighbours' states, so its weight in the filled states and at the Fermi level can be too high.", "The f shell of La is empty in the free atom, so its count is mixed in from other states, and its weight in the filled states and at the Fermi level depends much on the projection.", "These states are calculated without spin–orbit coupling, which would split Pt 5d."], "values": {"filled_shells": {"La 5d": {"electrons_per_atom": 2.2, "centre_eV": -1.95, "lower_mark_eV": -4.9, "upper_mark_eV": -0.2}, "La 4f": {"electrons_per_atom": 0.2, "centre_eV": -1.75, "lower_mark_eV": -4.9, "upper_mark_eV": -0.1}, "Pt 5d": {"electrons_per_atom": 8.9, "centre_eV": -3.32, "lower_mark_eV": -4.0, "upper_mark_eV": -2.4}, "Ag 4d": {"electrons_per_atom": 9.7, "centre_eV": -5.08, "lower_mark_eV": -5.3, "upper_mark_eV": -4.7}}, "states_at_the_fermi_level_per_eV_per_atom": 0.84, "mean_states_per_eV_per_atom_in_ranges_from_the_fermi_level": {"−1.5 to 0 eV": 0.58, "−0.3 to 0 eV": 0.83, "0 to 0.3 eV": 1.05, "0 to 1.5 eV": 1.29}, "shares_at_the_fermi_level_percent": {"La 5d": 65, "La 4f": 8, "Ag 4d": 3, "Pt 5d": 3, "the rest": 21}, "states_at_the_fermi_level_per_eV_per_atom_of_its_element": {"La 5d": 1.1, "La 4f": 0.13, "Pt 5d": 0.24, "Ag 4d": 0.072}}, "structure": {"cell": {"a": 3.776, "c": 19.004}, "sites": [["La", "1a", 0, 0, 0], ["La", "2g", 0, 0, 0.204], ["La", "2g", 0, 0, 0.4108], ["Pt", "1d", 0.5, 0.5, 0.5], ["Ag", "2h", 0.5, 0.5, 0.102], ["Ag", "2h", 0.5, 0.5, 0.3028]], "relaxed_in": "r²SCAN", "starting_structure": "a calculated one from the Alexandria database"}, "ground_state": {"method": "r²SCAN", "program": "our DFT code", "energy_above_hull_meV_per_atom": 37, "magnetic_order": "none"}, "notes_on_the_results": {"notes": ["Within 1.5 eV of the Fermi level the density of states, per eV and atom and averaged over about 0.1 eV, is highest (2.74) at the upper end of that range. Within 1.5 eV of the Fermi level it is lowest (0.16) at the lower end of that range."]}, "run_times": {"this_property": ["Our DFT code, r²SCAN single point with density of states (10 atoms, 300 k-points, 1,156-point k-mesh for the density of states): 20 s on 16 vCPUs (AMD EPYC)."]}}